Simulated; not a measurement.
{"formula": "TaNbPt2", "space_group": "Cmmm", "property": "optical response and colour of a metal", "method": {"name": "r²SCAN", "program": "dft", "known_error": "In our tests on 21 metals, its reflectance near 633 nm missed the measured one by 4 percentage points in the median, but by 19 to 28 in copper, TiN and AuAl₂, and in an earlier test by 38 in VN."}, "notes": ["The spectrum is that of independent particles, without local fields or spin–orbit coupling. The free electrons' damping isn't calculated, but taken as 0.1 eV. The transitions between bands are smeared by 0.1 eV, and their lifetimes, which would smooth peaks and dips, are left out.", "A reflectance is a flat surface's at normal incidence, and the colour is that of its mirror reflection in daylight. They and ε are means over polarisations. The film is free-standing and has that mean ε, and the sunlight is AM1.5G. The sphere is far smaller than the wavelength, and a value for a range is a mean over photon energy.", "The lowest plasmon is taken as the first energy at which ε₁ rises through zero with an ε₂ under 2, or under 5 if that zero is sharp. The strongest peak of energy loss can lie far higher. Over 8 eV ε₁ often grazes zero, so the plasmon can be many eV wide, and another zero could have counted. Its energy hasn't been tested against measurement."], "values": {"unscreened_plasma_energy_of_free_electrons_eV": 6.47, "least_unscreened_plasma_energy_over_polarisations_eV": 6.21, "polarisation_of_plasmon_and_onset": "none, as they are those of the mean ε", "lowest_plasmon_eV": 13.86, "interband_onset_eV": null, "reflectance_percent": {"450 nm": 56, "550 nm": 61, "633 nm": 63, "650 nm": 63}, "permittivity_at_633_nm": {"ε1": -6.5, "ε2": 35}, "interband_ε2": {"0.5 eV": 20, "0.75 eV": 21, "1 eV": 27, "1.25 eV": 32, "1.5 eV": 36, "2 eV": 33, "3 eV": 14, "5 eV": 12}, "plasmonic_quality_−ε1/ε2_at_633_nm": 0.19, "colour_CIELAB": {"L*": 83, "a*": 0, "b*": 5, "C*": 5}, "sunlight_absorbed_by_an_opaque_piece_percent": 37, "daylight_through_a_10_nm_film_percent": 16, "width_of_hyperbolic_range_eV": 0.0, "absorption_of_a_small_sphere_in_water_um2_per_um3": {"400 to 700 nm": 13, "700 to 1350 nm": 4.3}, "mean_interband_ε2_from_800_to_2500_nm": 28}, "structure": {"cell": {"a": 5.609, "b": 8.213, "c": 2.803}, "sites": [["Ta", "2a", 0, 0, 0], ["Nb", "2b", 0.5, 0, 0], ["Pt", "4f", 0.25, 0.25, 0.5]], "relaxed_in": "r²SCAN", "starting_structure": "a calculated one from the Alexandria database"}, "ground_state": {"method": "r²SCAN", "program": "dft", "energy_above_hull_meV_per_atom": 8, "magnetic_order": "none"}, "notes_on_the_results": {"notes": ["The free electrons' plasma energy is 6.47 eV (6.5 along a, 6.2 along b and 6.7 along c). The mean ε₁ first rises through zero at 1.10 eV, but with an ε₂ of 32 that is too damped to count as a plasmon. The lowest zero that is sharp, or has little loss, is the plasmon at 13.86 eV.", "Up to 8 eV, the mean ε₂ of the transitions between bands has a local peak of 38 at 1.7 eV. It is already over 1 at 0.3 eV, the lowest energy that is looked at, so no onset is given. A clear window, in which it stays under 1 just above the plasmon, is looked for only where the plasmon lies under 5 eV.", "At 633 nm, by axis, ε is −9.6 + 43i along a, −1.0 + 17i along b and −9.0 + 45i along c. Depending on the polarisation, it reflects 69% along a, 52% along b and 69% along c, a contrast of 17 points.", "The absorption of a small sphere of it in water has no strong, clear peak between 0.5 and 5 eV, but rises to 42 μm² per μm³ by 5 eV. The sphere's plasmon needs ε₁ near −3.5 and a small ε₂.", "From 2.17 eV to 5.60 eV, ε₁ is negative for one polarisation and positive for another, and that is the widest of several such stretches. But to count as hyperbolic it has to be larger in size than ε₂ in both, and no such range is 0.05 eV wide. Within that stretch it comes nearest at 4.84 eV, where ε is −3.5 + 12i along a, 6.5 + 12i along b and −4.3 + 11i along c."]}, "run_times": {"this_property": ["r²SCAN single point with independent-particle optics (4 atoms, 960 k-points, 480-point k-mesh for the optics, 73 bands, k·p interpolation between the k-points): 66 s on 4 vCPUs (AMD EPYC)."]}}